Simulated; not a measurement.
{"formula": "Ca2Ni4GaSi3", "space_group": "P-4m2", "property": "plasma frequency and Fermi velocity", "method": {"name": "r²SCAN", "program": "The DFT code and BoltzTraP2 26.3.1", "known_error": "In our tests on 28 metals, its plasma frequencies missed the measured ones by 13% in the median and were mostly too high, most of all in the magnets Fe and FeSn, at 1.7 and 2.6 times the measured."}, "notes": ["BoltzTraP2 interpolated the bands from 845 irreducible k-points. The sums over the Fermi surface are at 300 K, without spin–orbit coupling. The plasma frequency is Drude's, unscreened. All electrons are taken to have one mean free path λ, which isn't calculated. Correlations that make electrons heavier are left out."], "values": {"plasma_frequency_eV": 4.76, "rms_fermi_velocity_1e5_m_per_s": 4.79, "resistivity_times_mean_free_path_1e-16_ohm_m2": 10.7, "lowest_plasma_frequency_eV": 3.89, "highest_plasma_frequency_eV": 5.14, "resistivity_times_mean_free_path_along_best_axis_1e-16_ohm_m2": 8.85, "resistivity_times_mean_free_path_along_worst_axis_1e-16_ohm_m2": 18.3}, "structure": {"cell": {"a": 4.002, "c": 9.536}, "sites": [["Ca", "2g", 0, 0.5, 0.2473], ["Ni", "1a", 0, 0, 0], ["Ni", "1b", 0.5, 0.5, 0], ["Ni", "2g", 0, 0.5, 0.6348], ["Ga", "1c", 0.5, 0.5, 0.5], ["Si", "1d", 0, 0, 0.5], ["Si", "2g", 0, 0.5, 0.8785]], "relaxed_in": "r²SCAN", "starting_structure": "a calculated one from the Alexandria database"}, "ground_state": {"method": "r²SCAN", "program": "dft", "energy_above_hull_meV_per_atom": 30, "magnetic_order": "none"}, "notes_on_the_results": {"notes": ["The plasma frequency is 5.14 eV in the ab plane and 3.89 along c, with a root mean square of 4.76. On their own k-mesh, these sums have 0.58 states per eV and atom at the Fermi level.", "The resistivity times λ is 8.85 × 10⁻¹⁶ Ω m² in the ab plane and 18.3 along c, with a harmonic mean of 10.7."]}, "run_times": {"this_property": ["r²SCAN single point with band energies (10 atoms, 294 k-points, bands at 60 k-points): 23 s on 4 vCPUs (AMD EPYC).", "r²SCAN single point with band energies, 6 runs (10 atoms, 294 k-points): from 13 s (bands at 135 k-points) to 26 s (bands at 845 k-points) on 16 vCPUs, summing to 2.1 min.", "BoltzTraP2, band interpolation and Boltzmann transport, 4 runs (10 atoms, 8 bands): from 7 s (60 irreducible k-points) to 12 s (845 irreducible k-points) on 4 vCPUs (AMD EPYC), summing to 35 s.", "Together these used 37 vCPU-minutes."]}}